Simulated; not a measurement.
{"formula": "CaZrTeO6", "space_group": "P312", "property": "spin–orbit splittings at the band edges", "method": {"name": "r²SCAN with spin–orbit coupling", "program": "dft", "known_error": "In our tests on 11 semiconductors with no atom heavier than tellurium, r²SCAN's split-off energies were typically 5% under the measured ones (in Carrier and Wei, arXiv:cond-mat/0403409), while its gaps are usually too narrow, and its spin splittings have had only one test against measurement (Sakano et al., arXiv:1205.3005)."}, "notes": ["The bands, and so the gap, were made self-consistent with spin–orbit coupling, with no atom moved.", "Coordinates of k are in the reciprocal axes of the conventional cell.", "The remaining notes are on the crystal's structure and ground state.", "The crystal lies 49 meV per atom above another structure of this formula, one from our own calculations in space group Pna2_1.", "The gap in r²SCAN is typically 20 to 30% too narrow, by our tests."], "structure": {"cell": {"a": 5.371, "c": 4.937}, "sites": [["Ca", "1a", 0, 0, 0], ["Zr", "1d", "1/3", "2/3", 0.5], ["Te", "1f", "2/3", "1/3", 0.5], ["O", "6l", 0.3791, 0.024, 0.7173]], "relaxed_in": "r²SCAN", "starting_structure": "a calculated one, made by putting other elements into a structure from the Materials Project or the Crystallography Open Database and relaxing it with the learned potential PET-OMat"}, "values": {"r²SCAN_gap_without_the_coupling_eV": 3.44, "r²SCAN_gap_with_the_coupling_eV": 3.45, "valence_top_at": "near k = (0.54, −0.08, 0.21)", "conduction_bottom_at": "Γ", "valence_spin_splitting_meV": 2, "conduction_spin_splitting_meV": 0, "conduction_spin_splitting_coefficient_α_eV_Å": "under 0.05"}, "ground_state": {"method": "r²SCAN", "program": "dft", "energy_above_hull_meV_per_atom": 49, "magnetic_order": "none"}, "notes_on_the_results": {"notes": ["Without the coupling, neither edge is a threefold level that lies clear of the other bands, so no split-off energy is given.", "Spins at the valence edge: the band's two branches lie 2.1 meV apart. The edge is a valley away from the k-points at which time reversal makes them meet, so it has no linear coefficient.", "Spins at the conduction edge: the band's two branches lie within 1 meV of each other. Near Γ they have no splitting that is linear in k, or one with a coefficient under 0.05 eV Å. The fit gives about 0.008, which is too small to be resolved here."]}, "run_times": {"this_property": ["r²SCAN+SOC single point with band energies (9 atoms, 96 k-points, with a search for the band edges over many further k-points): 13 s on 16 vCPUs (AMD EPYC)."]}}